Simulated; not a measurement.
{"material": "amorphous Sn₆₃Ga₃₂Zn₅ oxide", "family": "amorphous oxide semiconductors", "design": {"base": "Sn", "second": "Zn", "second_percent": 5, "third": "Ga", "third_percent": 32, "fourth": null, "fourth_percent": 0}, "nominal_atomic_percent": {"Ga": 11.47, "O": 64.16, "Sn": 22.58, "Zn": 1.79}, "method": "One cell of this glass, which learned potentials quenched from the melt and DFT then relaxed. One cell's values scatter about the glass's. Springs kept the hot anions from pairing. So fast a quench leaves more disorder than a real glass has, and the composition may really crystallise or unmix. VASP then calculated the cells in r²SCAN+rVV10 at one k-point, without spin. A cell counts as relaxed if no force is over 0.15 eV/Å. A learned potential proposes how the ions follow a strain or a field, and directions in which it slides are pinned. That can leave one cell's modulus a fifth too high. The moduli are Voigt's averages, an upper bound. Neighbours are counted within 1.32 times the cation's usual distance to its three nearest anions, and their means are over the cations. The mean bond length averages each kind of bond's median. The formation energy is from the elements' crystals and molecules, whose runs had their own cutoff and k-meshes, with no correction. The electrons' responses are plain r²SCAN's. ε∞ is from our DFT code, by perturbation theory on a 3×3×3 mesh, with the cells as VASP had relaxed them. The ions' part of κ is VASP's, with Born charges from a finite field at one k-point. The spectrum is VASP's, of independent electrons on a 3×3×3 mesh, with the empty bands raised by HSE06's shift. Tauc's line is fitted where α is 30,000 to 200,000 per cm, and no gap is given where it ends well below the cells' lowest transitions. The index is at 633 nm, from our DFT code's ε∞, with that spectrum's dispersion.", "check_against_measurements": {"summary": "Against measurements on dense films and bulk glasses of oxides and oxynitrides, this method's mean error, and its root-mean-square error in a change, were: density 1% low and 5% (45 cases); Young's modulus 18% low and 21% (29 cases); index 1% high and 3% (34 cases); dielectric constant κ 3% low and 37% (76 cases); Tauc gap 13% low and 23% (31 cases, and 1 with no value). Over amorphous materials of all sorts, they were 1% high and 2% for 50 bond lengths, and 1% high and 13% for 53 coordination numbers. No formation energy or thermal conductivity was compared. Those cases had ε∞ from VASP's finite field at one k-point, so the index and κ with our DFT code's ε∞ haven't been compared with measurements.", "properties": {"density": {"bar": "met", "least_change_taken_as_resolved": "12%"}, "Young's modulus": {"bar": "missed, with an error in a change of 21% (23% among films), against a bar of 11% and 64% for predicting no change", "least_change_taken_as_resolved": "26%"}, "refractive index": {"bar": "missed, with an error in a change of 4.1% among films, against a bar of 3.5% and 19% for predicting no change", "least_change_taken_as_resolved": "7%"}, "dielectric constant κ": {"bar": "missed, with an error in a change of 37% (45% among films), against a bar of 15% and 90% for predicting no change", "least_change_taken_as_resolved": "57%"}, "mean bond length": {"bar": "missed, with an error in a change of 2.7% among films, against a bar of 2% and 22% for predicting no change", "least_change_taken_as_resolved": "4%"}, "mean coordination number": {"bar": "missed, with an error in a change of 13% (15% among films), against a bar of 10% and 69% for predicting no change", "least_change_taken_as_resolved": "17%"}}}, "atoms_in_the_cell": {"Ga": 10, "O": 63, "Sn": 23, "Zn": 2}, "density_g_per_cm3": 6.277, "youngs_modulus_gpa": 139.39, "mean_coordination": 5.486, "mean_bond_length_angstrom": 2.026, "formation_energy_ev_per_atom": -1.801, "static_dielectric_constant": 14.459, "refractive_index": 2.092, "bulk_modulus_gpa": 120.944, "shear_modulus_gpa": 53.287, "electronic_dielectric_constant": 4.175, "hse06_gap_between_levels_at_gamma_ev": 2.51, "failures": [], "structure_from_the_learned_potential": {"cubic_cell_side_angstrom": 10.657, "positions_angstrom": {"Ga": [[6.043, 5.37, 8.395], [6.363, 1.333, 4.386], [10.121, 9.931, 7.399], [10.111, 8.84, 10.299], [0.144, 1.896, 6.756], [1.721, 10.439, 9.177], [4.492, 5.941, 0.389], [5.849, 2.344, 0.121], [9.696, 0.233, 4.16], [7.247, 10.226, 9.311]], "O": [[7.36, 3.328, 0.299], [9.061, 3.463, 4.493], [7.436, 8.511, 2.107], [3.437, 9.449, 10.543], [1.303, 7.737, 3.927], [0.41, 8.975, 8.714], [0.874, 6.057, 9.505], [3.157, 7.786, 2.126], [2.523, 0.275, 5.104], [10.014, 4.179, 2.13], [6.816, 1.941, 2.634], [3.432, 4.398, 10.202], [6.371, 7.447, 4.257], [9.554, 5.734, 6.902], [5.294, 2.72, 9.03], [7.037, 4.81, 2.797], [0.25, 7.752, 0.974], [5.57, 7.095, 1.426], [4.074, 5.032, 2.047], [10.378, 9.931, 2.714], [7.351, 4.145, 8.027], [4.84, 2.534, 4.233], [2.288, 0.083, 2.156], [1.833, 6.874, 6.765], [3.903, 2.193, 6.938], [9.981, 0.441, 5.925], [6.203, 0.512, 0.277], [6.813, 6.771, 7.376], [9.597, 3.134, 7.428], [10.649, 1.678, 3.418], [7.883, 0.048, 3.847], [2.931, 1.174, 9.754], [9.813, 4.232, 9.983], [1.202, 5.265, 4.559], [2.302, 3.143, 3.321], [8.355, 9.487, 7.934], [4.009, 8.304, 4.59], [4.05, 5.598, 4.589], [8.928, 7.288, 9.61], [1.241, 2.603, 0.68], [6.174, 5.714, 10.156], [5.456, 0.244, 5.685], [7.09, 2.257, 5.94], [9.882, 8.355, 6.275], [2.937, 9.751, 7.853], [0.67, 10.275, 0.173], [6.497, 5.0, 5.43], [7.661, 1.35, 8.658], [1.584, 5.373, 1.714], [3.734, 7.014, 9.621], [1.903, 4.056, 7.968], [8.635, 6.269, 1.301], [5.242, 10.27, 2.474], [8.477, 9.75, 0.078], [0.471, 0.822, 8.173], [4.329, 2.274, 1.193], [5.567, 10.519, 8.391], [6.296, 8.573, 9.716], [4.446, 5.417, 7.477], [9.028, 1.479, 1.296], [4.713, 8.198, 7.005], [1.224, 2.793, 5.631], [9.36, 6.379, 4.327]], "Sn": [[4.455, 8.843, 8.933], [10.545, 5.694, 0.627], [3.95, 0.308, 0.995], [2.564, 5.978, 8.357], [3.26, 2.856, 8.774], [3.066, 2.166, 5.01], [5.868, 1.518, 7.354], [1.393, 8.872, 2.24], [3.798, 9.72, 5.978], [8.618, 7.483, 7.622], [8.23, 3.284, 2.21], [0.384, 1.051, 1.537], [0.276, 6.829, 5.492], [2.749, 3.639, 1.378], [7.876, 6.638, 3.181], [0.342, 3.61, 3.884], [5.265, 6.621, 5.847], [7.571, 10.63, 1.8], [2.61, 6.192, 3.345], [5.099, 8.352, 2.904], [8.478, 3.017, 9.274], [7.286, 7.364, 0.256], [8.13, 4.103, 6.126]], "Zn": [[5.383, 4.342, 3.742], [0.017, 4.744, 8.264]]}}, "structure_relaxed_by_dft": {"cubic_cell_side_angstrom": 10.65, "positions_angstrom": {"Ga": [[6.032, 5.332, 8.405], [6.368, 1.324, 4.378], [10.101, 9.938, 7.401], [10.1, 8.823, 10.297], [0.168, 1.905, 6.767], [1.728, 10.423, 9.182], [4.475, 5.949, 0.393], [5.856, 2.357, 0.13], [9.694, 0.229, 4.166], [7.235, 10.222, 9.31]], "O": [[7.373, 3.342, 0.297], [9.054, 3.458, 4.487], [7.457, 8.502, 2.099], [3.44, 9.44, 10.532], [1.292, 7.743, 3.916], [0.4, 8.964, 8.707], [0.882, 6.066, 9.505], [3.152, 7.772, 2.104], [2.51, 0.282, 5.108], [10.022, 4.178, 2.132], [6.817, 1.941, 2.619], [3.426, 4.398, 10.194], [6.351, 7.438, 4.257], [9.545, 5.734, 6.887], [5.295, 2.74, 9.022], [7.027, 4.812, 2.798], [0.239, 7.733, 0.984], [5.561, 7.11, 1.427], [4.082, 5.026, 2.047], [10.369, 9.921, 2.711], [7.362, 4.129, 8.036], [4.84, 2.527, 4.222], [2.301, 0.082, 2.162], [1.831, 6.885, 6.758], [3.895, 2.198, 6.932], [9.979, 0.457, 5.932], [6.21, 0.513, 0.277], [6.809, 6.746, 7.379], [9.595, 3.131, 7.424], [0.001, 1.677, 3.424], [7.873, 0.046, 3.848], [2.946, 1.173, 9.752], [9.82, 4.227, 9.979], [1.196, 5.271, 4.556], [2.302, 3.14, 3.313], [8.328, 9.48, 7.921], [3.968, 8.32, 4.565], [4.045, 5.604, 4.589], [8.912, 7.272, 9.598], [1.246, 2.595, 0.67], [6.163, 5.705, 10.163], [5.447, 0.239, 5.683], [7.084, 2.255, 5.937], [9.87, 8.361, 6.261], [2.928, 9.736, 7.841], [0.681, 10.256, 0.187], [6.491, 4.981, 5.429], [7.657, 1.344, 8.649], [1.59, 5.367, 1.716], [3.725, 7.015, 9.608], [1.89, 4.053, 7.968], [8.629, 6.244, 1.295], [5.245, 10.267, 2.474], [8.482, 9.752, 0.073], [0.47, 0.835, 8.198], [4.327, 2.279, 1.196], [5.544, 10.526, 8.399], [6.29, 8.561, 9.712], [4.434, 5.399, 7.479], [9.035, 1.482, 1.286], [4.721, 8.185, 6.985], [1.237, 2.808, 5.631], [9.347, 6.384, 4.318]], "Sn": [[4.455, 8.831, 8.915], [10.542, 5.684, 0.628], [3.958, 0.31, 0.988], [2.557, 5.973, 8.345], [3.257, 2.858, 8.77], [3.067, 2.167, 5.0], [5.86, 1.523, 7.35], [1.394, 8.866, 2.221], [3.789, 9.711, 5.971], [8.609, 7.48, 7.613], [8.23, 3.295, 2.209], [0.394, 1.053, 1.543], [0.272, 6.837, 5.482], [2.749, 3.637, 1.376], [7.862, 6.638, 3.17], [0.342, 3.612, 3.887], [5.274, 6.592, 5.856], [7.587, 10.622, 1.796], [2.606, 6.194, 3.344], [5.078, 8.352, 2.907], [8.495, 2.999, 9.273], [7.279, 7.343, 0.254], [8.126, 4.094, 6.126]], "Zn": [[5.364, 4.332, 3.719], [0.007, 4.754, 8.258]]}}, "run_times": ["r²SCAN response to a field in our DFT code, 4 runs (98 to 103 atoms): 26 to 34 s each on one H100."]}